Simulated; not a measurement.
{"material": "amorphous Al₀.₈Si₀.₂O₁.₆ on InSb", "family": "amorphous insulators on silicon, germanium and other cubic channels", "design": {"channel": "InSb", "host": "Al", "guest": "Si", "share": 0.2, "nitrogen": 0}, "what": "one periodic stack of amorphous Al₀.₈Si₀.₂O₁.₆ and InSb(001), with two interfaces", "formula": "Al64In48O140Sb40Si16", "method": "A stack is periodic, with two abrupt interfaces on InSb(001), and has no native oxide, interlayer, hydrogen or fixed charge. Both of the channel's faces end in In. The insulator has just enough extra anions to take the electrons of the faces' cut bonds. The insulator was melted and quenched between the faces by the learned potential PET-MAD, with every mass set to 25 u, under restraints that keep the channel whole, its back bonds free of anions, the anions apart and the film unpolarised. Then r²SCAN relaxed it for up to about eight steps at one k-point, with the channel's inner planes held, and lined up the two sides by the potentials at their atoms. The insulator's edges are medians over 6 cells of the glass alone, which PET-MAD quenched and r²SCAN relaxed. They are from PBE0 with 1/ε∞ of exact exchange, in one snapshot of PET-MAD's zero-point and 300 K vibrations. The channel's edges are HSE06's at r²SCAN's lattice, with the valence edge raised as spin–orbit coupling raises r²SCAN's. The code is our DFT code, but for the channel's lattice and spin–orbit shift and the glass's ε∞, which are VASP's.", "check_against_measurements": {"summary": "This method failed its check, against internal photoemission from one group on 12 channels and photoemission from seven groups on silicon. Between channels, a change in the insulator's conduction edge over the channel's valence edge was 0.68 eV off (root mean square), where 0.5 was allowed and predicting no change gives 0.70. A change of insulator was 0.69 eV off for electrons, against 0.64, and 0.87 for holes, against 0.92. Without silica, both were about twice as far off as predicting no change. Against internal photoemission, the conduction edges of insulators other than silica lay 0.5 eV too low on silicon, on average, and 0.5 eV too high on germanium. Barriers for holes were 0.7 eV too high on average, and Al₂O₃'s and HfO₂'s on silicon 0.9 to 2.3 eV too high. Nine of the alloy channels weren't compared, SiGe among them. The channel's gap, which the barrier for electrons subtracts, is unchecked, as are the density, the permittivity and the bonds.", "properties": {}}, "caveats": ["The potential feels no long-range field, and it sets where the ions near the interface end up, and so the interface's dipole. Melting eight pairs again in r²SCAN moved their mean barriers by up to 0.7 eV, and the standard errors leave that out.", "A stack has a gap if r²SCAN gives it over 0.3 eV at its one k-point. The others are averaged in, and the mean is unsound if they are the majority.", "By our own rule, a cell is partly crystallised if its cations' strongest Bragg peak is over half a perfect crystal's. Glassy ones have 0.15 to 0.4 of it, and some lie between.", "The hybrid's gaps of these glasses can miss those of real films by about 2 eV either way. Silica's is 9.9 eV against a measured 8.9 (Afanas'ev and Stesmans, 2000)."], "caution": "Some of these results are doubtful; see the notes after them.", "against_photoemission": "This very pair wasn't compared. In the check's Al₂O₃ on InSb, the insulator's conduction edge over the channel's valence edge is 0.12 eV above one group's measured value, and the barrier for holes is 0.94 eV above what follows from that group's gap of the insulator. This design may miss by another amount.", "this_stack": {"electron_barrier_ev": 3.663, "hole_barrier_ev": 3.855, "r2scan_gap_at_one_k_point_ev": 1.083}, "mean_of_all_stacks": {"electron_barrier_ev": 3.478, "hole_barrier_ev": 4.039, "percent_with_a_gap": 100.0}, "partly_crystallised": false, "strongest_bragg_peak_of_the_cations": 0.198, "mean_atom_of_the_channel_faces": {"bonds_to_insulator_anions": 2.312, "bonds_to_insulator_cations": 0.438, "bonds_along_the_face": 0.0, "share_with_under_four_bonds": 0.062}, "largest_force_left_ev_angstrom": 0.024, "quench_ps": 14.1, "structure_from_learned_potential": {"lattice_angstrom": [[13.113, 0.0, 0.0], [0.0, 13.113, 0.0], [0.0, 0.0, 33.877]], "sites_fractional": [["In", 0.9881, 0.0043, 0.4848], ["In", 0.2559, 0.2876, 0.4878], ["In", 0.9721, 0.4638, 0.4932], ["In", 0.2195, 0.7509, 0.4857], ["In", 0.5247, 0.0519, 0.4768], ["In", 0.7352, 0.2713, 0.4761], ["In", 0.4871, 0.547, 0.4805], ["In", 0.7887, 0.788, 0.4763], ["Sb", 0.1138, 0.3799, 0.4368], ["Sb", 0.3669, 0.1444, 0.4351], ["Sb", 0.1142, 0.8821, 0.4355], ["Sb", 0.3487, 0.6395, 0.4305], ["Sb", 0.6067, 0.4, 0.4339], ["Sb", 0.8675, 0.1331, 0.4363], ["Sb", 0.6213, 0.8827, 0.4377], ["Sb", 0.8849, 0.6214, 0.4369], ["In", 0.9992, 0.2463, 0.3873], ["In", 0.2515, 0.0026, 0.3884], ["In", 0.9992, 0.7489, 0.3866], ["In", 0.2455, 0.4958, 0.3859], ["In", 0.4997, 0.2546, 0.3865], ["In", 0.7494, 0.0002, 0.3878], ["In", 0.4989, 0.7505, 0.3878], ["In", 0.7519, 0.5074, 0.3876], ["Sb", 0.125, 0.125, 0.3387], ["Sb", 0.375, 0.375, 0.3387], ["Sb", 0.125, 0.625, 0.3387], ["Sb", 0.375, 0.875, 0.3387], ["Sb", 0.625, 0.125, 0.3387], ["Sb", 0.875, 0.375, 0.3387], ["Sb", 0.625, 0.625, 0.3387], ["Sb", 0.875, 0.875, 0.3387], ["In", 0.0, 0.0, 0.2903], ["In", 0.25, 0.25, 0.2903], ["In", 0.0, 0.5, 0.2903], ["In", 0.25, 0.75, 0.2903], ["In", 0.5, 0.0, 0.2903], ["In", 0.75, 0.25, 0.2903], ["In", 0.5, 0.5, 0.2903], ["In", 0.75, 0.75, 0.2903], ["Sb", 0.125, 0.375, 0.2419], ["Sb", 0.375, 0.125, 0.2419], ["Sb", 0.125, 0.875, 0.2419], ["Sb", 0.375, 0.625, 0.2419], ["Sb", 0.625, 0.375, 0.2419], ["Sb", 0.875, 0.125, 0.2419], ["Sb", 0.625, 0.875, 0.2419], ["Sb", 0.875, 0.625, 0.2419], ["In", 0.0, 0.25, 0.1935], ["In", 0.25, 0.0, 0.1935], ["In", 0.0, 0.75, 0.1935], ["In", 0.25, 0.5, 0.1935], ["In", 0.5, 0.25, 0.1935], ["In", 0.75, 0.0, 0.1935], ["In", 0.5, 0.75, 0.1935], ["In", 0.75, 0.5, 0.1935], ["Sb", 0.125, 0.125, 0.1451], ["Sb", 0.375, 0.375, 0.1451], ["Sb", 0.125, 0.625, 0.1451], ["Sb", 0.375, 0.875, 0.1451], ["Sb", 0.625, 0.125, 0.1451], ["Sb", 0.875, 0.375, 0.1451], ["Sb", 0.625, 0.625, 0.1451], ["Sb", 0.875, 0.875, 0.1451], ["In", 0.9903, 0.0119, 0.0977], ["In", 0.2448, 0.2579, 0.0946], ["In", 0.996, 0.5066, 0.0974], ["In", 0.245, 0.755, 0.0999], ["In", 0.5001, 0.0027, 0.0989], ["In", 0.7367, 0.2619, 0.0974], ["In", 0.4981, 0.5012, 0.0975], ["In", 0.7401, 0.7632, 0.0959], ["Sb", 0.1341, 0.4052, 0.048], ["Sb", 0.3742, 0.1203, 0.0504], ["Sb", 0.1121, 0.874, 0.0542], ["Sb", 0.3675, 0.6301, 0.0535], ["Sb", 0.6146, 0.3783, 0.0446], ["Sb", 0.872, 0.1471, 0.0531], ["Sb", 0.6414, 0.9137, 0.0486], ["Sb", 0.8646, 0.6284, 0.0508], ["In", 0.9918, 0.2849, 0.0093], ["In", 0.2567, 0.9698, 0.0094], ["In", 0.9876, 0.7563, 0.0047], ["In", 0.2291, 0.5504, 0.9943], ["In", 0.5188, 0.2161, 0.0016], ["In", 0.7856, 0.0306, 0.9933], ["In", 0.5212, 0.7539, 0.0236], ["In", 0.7695, 0.4807, 0.001], ["O", 0.8959, 0.909, 0.9853], ["O", 0.4513, 0.2569, 0.9475], ["Al", 0.8737, 0.4239, 0.6943], ["O", 0.3006, 0.8783, 0.9564], ["O", 0.7659, 0.0547, 0.8568], ["Al", 0.1593, 0.5891, 0.7663], ["Al", 0.6525, 0.1437, 0.8475], ["O", 0.7794, 0.3062, 0.757], ["Si", 0.4574, 0.4442, 0.6329], ["O", 0.2559, 0.2831, 0.8131], ["Al", 0.7232, 0.9245, 0.8713], ["O", 0.9967, 0.9878, 0.9137], ["O", 0.8398, 0.3827, 0.5041], ["O", 0.143, 0.6484, 0.8129], ["O", 0.5561, 0.6702, 0.5116], ["Al", 0.6264, 0.7659, 0.8083], ["Al", 0.2158, 0.1585, 0.8001], ["O", 0.3439, 0.3623, 0.5307], ["O", 0.705, 0.6486, 0.8148], ["O", 0.3933, 0.1613, 0.6071], ["O", 0.9538, 0.5574, 0.9324], ["Al", 0.3029, 0.4003, 0.7827], ["O", 0.3755, 0.9576, 0.596], ["O", 0.4358, 0.13, 0.7613], ["O", 0.4588, 0.0089, 0.5294], ["O", 0.9842, 0.3277, 0.8193], ["O", 0.2712, 0.186, 0.5373], ["O", 0.8043, 0.1045, 0.9369], ["O", 0.1633, 0.1032, 0.5901], ["O", 0.9525, 0.388, 0.7341], ["O", 0.2327, 0.5043, 0.5811], ["Al", 0.1215, 0.6543, 0.9267], ["O", 0.8137, 0.1593, 0.6276], ["O", 0.9688, 0.2017, 0.5813], ["O", 0.5127, 0.7994, 0.6459], ["Al", 0.4167, 0.5376, 0.8541], ["Al", 0.4205, 0.053, 0.8064], ["O", 0.2323, 0.7304, 0.91], ["O", 0.6494, 0.1473, 0.9816], ["Al", 0.7359, 0.0557, 0.6009], ["Al", 0.7508, 0.3679, 0.8807], ["Al", 0.0362, 0.1523, 0.7056], ["Al", 0.8738, 0.0517, 0.8972], ["O", 0.2578, 0.3602, 0.9032], ["O", 0.8446, 0.5942, 0.6148], ["Al", 0.7947, 0.6471, 0.6619], ["O", 0.3532, 0.7968, 0.5118], ["O", 0.4008, 0.5036, 0.7538], ["O", 0.9335, 0.7444, 0.8142], ["Al", 0.0902, 0.3716, 0.7412], ["Si", 0.1684, 0.1735, 0.9574], ["O", 0.0943, 0.9032, 0.812], ["O", 0.4949, 0.196, 0.5475], ["Al", 0.6879, 0.3244, 0.7946], ["O", 0.1803, 0.531, 0.93], ["Al", 0.3868, 0.2583, 0.5646], ["O", 0.3434, 0.7163, 0.5866], ["O", 0.051, 0.618, 0.7402], ["O", 0.3239, 0.8121, 0.6556], ["Al", 0.0845, 0.0728, 0.8852], ["O", 0.9333, 0.7496, 0.9422], ["O", 0.3521, 0.4376, 0.8292], ["O", 0.8225, 0.3433, 0.5861], ["Al", 0.579, 0.1308, 0.771], ["O", 0.7097, 0.4884, 0.8674], ["O", 0.7346, 0.5409, 0.5481], ["O", 0.5667, 0.5582, 0.9591], ["Al", 0.3974, 0.7532, 0.8227], ["O", 0.7503, 0.7761, 0.6461], ["O", 0.2887, 0.0456, 0.8152], ["Al", 0.1898, 0.796, 0.6475], ["Al", 0.0173, 0.7159, 0.7111], ["Si", 0.3335, 0.7686, 0.9342], ["Al", 0.4318, 0.7086, 0.5432], ["O", 0.9351, 0.6633, 0.6737], ["O", 0.6186, 0.7143, 0.9107], ["O", 0.4034, 0.5695, 0.534], ["Al", 0.619, 0.7256, 0.6364], ["Al", 0.467, 0.1681, 0.905], ["O", 0.9374, 0.5866, 0.5315], ["Al", 0.8001, 0.1975, 0.6765], ["Si", 0.5313, 0.9089, 0.7523], ["O", 0.094, 0.4354, 0.8687], ["Al", 0.9424, 0.423, 0.9343], ["Al", 0.8559, 0.8411, 0.5587], ["Al", 0.8111, 0.7205, 0.8359], ["O", 0.6057, 0.9272, 0.8912], ["Al", 0.4365, 0.5464, 0.9471], ["Si", 0.388, 0.1168, 0.6539], ["O", 0.7073, 0.9989, 0.6527], ["O", 0.1098, 0.1307, 0.83], ["O", 0.8828, 0.8921, 0.5117], ["O", 0.665, 0.317, 0.5342], ["O", 0.6186, 0.8278, 0.7637], ["Al", 0.6758, 0.3015, 0.72], ["Al", 0.411, 0.823, 0.6108], ["Al", 0.6324, 0.1863, 0.5443], ["O", 0.8094, 0.9344, 0.5934], ["O", 0.7805, 0.3298, 0.6821], ["O", 0.6034, 0.6702, 0.5919], ["O", 0.4114, 0.4134, 0.6745], ["Al", 0.6109, 0.0556, 0.6842], ["O", 0.8803, 0.952, 0.7979], ["O", 0.1948, 0.9811, 0.8829], ["Al", 0.3603, 0.4688, 0.5637], ["O", 0.5966, 0.414, 0.7119], ["O", 0.4209, 0.3688, 0.5954], ["O", 0.9723, 0.4439, 0.6573], ["O", 0.1534, 0.3856, 0.6972], ["Al", 0.6506, 0.4992, 0.6753], ["Al", 0.4761, 0.0729, 0.5762], ["Si", 0.0101, 0.9104, 0.6995], ["O", 0.9789, 0.8358, 0.7388], ["Al", 0.376, 0.9092, 0.5416], ["O", 0.2798, 0.8211, 0.8338], ["O", 0.9562, 0.5318, 0.8288], ["O", 0.1175, 0.6735, 0.9784], ["O", 0.3383, 0.6462, 0.8477], ["Si", 0.3558, 0.1999, 0.7358], ["Al", 0.7997, 0.8994, 0.6459], ["Al", 0.2097, 0.9373, 0.8326], ["O", 0.9027, 0.1639, 0.7924], ["O", 0.6642, 0.453, 0.7944], ["O", 0.5223, 0.7786, 0.8402], ["Al", 0.0186, 0.6487, 0.8336], ["O", 0.0564, 0.0209, 0.7076], ["O", 0.8864, 0.3876, 0.979], ["O", 0.5897, 0.0188, 0.7355], ["O", 0.3774, 0.3209, 0.7482], ["O", 0.1761, 0.4496, 0.7712], ["Al", 0.8188, 0.0633, 0.804], ["O", 0.7749, 0.1507, 0.5597], ["O", 0.9411, 0.7441, 0.5745], ["Si", 0.1191, 0.4529, 0.5769], ["O", 0.3584, 0.4549, 0.9737], ["O", 0.7871, 0.5225, 0.6875], ["Al", 0.6959, 0.1884, 0.9353], ["Al", 0.8397, 0.6266, 0.5636], ["O", 0.4185, 0.8083, 0.9049], ["Al", 0.9779, 0.867, 0.7926], ["Al", 0.7603, 0.4051, 0.5463], ["O", 0.7301, 0.3136, 0.9258], ["Al", 0.3203, 0.3255, 0.8566], ["O", 0.3729, 0.6698, 0.9599], ["O", 0.4194, 0.4966, 0.9017], ["Al", 0.0811, 0.2033, 0.6065], ["O", 0.4332, 0.7019, 0.7777], ["O", 0.6434, 0.7224, 0.9894], ["O", 0.0482, 0.551, 0.5938], ["O", 0.1398, 0.1736, 0.9112], ["O", 0.9111, 0.9152, 0.6716], ["Si", 0.6515, 0.5346, 0.8293], ["O", 0.2516, 0.9782, 0.5398], ["O", 0.0904, 0.8161, 0.6849], ["O", 0.5357, 0.5652, 0.8358], ["O", 0.5791, 0.4583, 0.6345], ["O", 0.226, 0.0592, 0.9607], ["Si", 0.8499, 0.2243, 0.5863], ["Al", 0.9236, 0.887, 0.9357], ["Al", 0.9673, 0.5686, 0.636], ["Al", 0.2802, 0.6175, 0.6111], ["O", 0.7297, 0.8274, 0.8354], ["O", 0.2478, 0.2613, 0.9712], ["O", 0.0721, 0.1666, 0.9866], ["O", 0.2838, 0.0539, 0.6561], ["O", 0.8272, 0.9155, 0.9024], ["Al", 0.3403, 0.3364, 0.9481], ["O", 0.612, 0.0805, 0.5832], ["O", 0.2445, 0.1644, 0.749], ["Al", 0.5442, 0.8124, 0.8905], ["O", 0.9004, 0.1757, 0.7091], ["O", 0.08, 0.682, 0.8784], ["Si", 0.1497, 0.4207, 0.9108], ["Al", 0.4275, 0.7821, 0.6866], ["O", 0.0874, 0.4177, 0.5341], ["O", 0.6468, 0.1385, 0.4953], ["O", 0.3936, 0.5417, 0.615], ["O", 0.401, 0.0551, 0.9111], ["Al", 0.9929, 0.1952, 0.8283], ["Si", 0.8717, 0.6473, 0.9249], ["O", 0.4646, 0.9352, 0.7914], ["O", 0.0554, 0.2366, 0.7474], ["O", 0.7081, 0.2767, 0.843], ["O", 0.7641, 0.7367, 0.5425], ["Si", 0.9809, 0.4244, 0.8484], ["Si", 0.1942, 0.086, 0.5414], ["Al", 0.244, 0.9937, 0.6127], ["O", 0.7011, 0.1157, 0.7931], ["Si", 0.6425, 0.653, 0.9501], ["O", 0.4785, 0.8262, 0.564], ["Al", 0.9092, 0.2607, 0.7541], ["O", 0.0647, 0.3711, 0.9395], ["O", 0.8468, 0.6714, 0.8804], ["O", 0.2624, 0.644, 0.7445], ["Si", 0.3832, 0.6283, 0.745], ["O", 0.8957, 0.3937, 0.8846], ["Al", 0.2904, 0.9935, 0.9212], ["O", 0.0952, 0.0949, 0.514], ["O", 0.1784, 0.6653, 0.6375], ["O", 0.6544, 0.6331, 0.6709], ["O", 0.6739, 0.1754, 0.6947], ["O", 0.9555, 0.1358, 0.8719], ["O", 0.5341, 0.1123, 0.823], ["Al", 0.6501, 0.6516, 0.5467], ["Al", 0.0349, 0.6601, 0.5547], ["O", 0.6047, 0.1572, 0.8975], ["Al", 0.0802, 0.3582, 0.6585], ["O", 0.5945, 0.2644, 0.762], ["O", 0.4322, 0.6568, 0.7028], ["Al", 0.2153, 0.7056, 0.8543], ["O", 0.1631, 0.8931, 0.6152], ["O", 0.1162, 0.3498, 0.6071], ["O", 0.498, 0.0614, 0.6579], ["O", 0.4572, 0.8788, 0.7177], ["O", 0.766, 0.6083, 0.9488], ["Al", 0.4585, 0.4125, 0.7217], ["O", 0.063, 0.2184, 0.6587], ["O", 0.1408, 0.682, 0.5289], ["O", 0.384, 0.2003, 0.6895], ["O", 0.4107, 0.2424, 0.8697]]}, "structure_after_r2scan": {"lattice_angstrom": [[13.113, 0.0, 0.0], [0.0, 13.113, 0.0], [0.0, 0.0, 33.877]], "sites_fractional": [["In", 0.9948, 0.9903, 0.4845], ["In", 0.2572, 0.2712, 0.4868], ["In", 0.9834, 0.4429, 0.4915], ["In", 0.2315, 0.7369, 0.488], ["In", 0.527, 0.0395, 0.4776], ["In", 0.7416, 0.2577, 0.4741], ["In", 0.4946, 0.5314, 0.4782], ["In", 0.7907, 0.7762, 0.4743], ["Sb", 0.1207, 0.3692, 0.4349], ["Sb", 0.3717, 0.1355, 0.4352], ["Sb", 0.1234, 0.8698, 0.4372], ["Sb", 0.354, 0.6299, 0.4308], ["Sb", 0.6147, 0.3907, 0.4332], ["Sb", 0.8744, 0.1209, 0.4363], ["Sb", 0.6239, 0.8747, 0.4375], ["Sb", 0.8911, 0.6134, 0.4369], ["In", 0.997, 0.2424, 0.3866], ["In", 0.2495, 0.9993, 0.3887], ["In", 0.9993, 0.7482, 0.387], ["In", 0.2449, 0.4943, 0.3851], ["In", 0.4992, 0.2529, 0.3863], ["In", 0.7479, 0.997, 0.3875], ["In", 0.4977, 0.7478, 0.3876], ["In", 0.7534, 0.5081, 0.3872], ["Sb", 0.125, 0.125, 0.3387], ["Sb", 0.375, 0.375, 0.3387], ["Sb", 0.125, 0.625, 0.3387], ["Sb", 0.375, 0.875, 0.3387], ["Sb", 0.625, 0.125, 0.3387], ["Sb", 0.875, 0.375, 0.3387], ["Sb", 0.625, 0.625, 0.3387], ["Sb", 0.875, 0.875, 0.3387], ["In", 0.0, 0.0, 0.2903], ["In", 0.25, 0.25, 0.2903], ["In", 0.0, 0.5, 0.2903], ["In", 0.25, 0.75, 0.2903], ["In", 0.5, 0.0, 0.2903], ["In", 0.75, 0.25, 0.2903], ["In", 0.5, 0.5, 0.2903], ["In", 0.75, 0.75, 0.2903], ["Sb", 0.125, 0.375, 0.2419], ["Sb", 0.375, 0.125, 0.2419], ["Sb", 0.125, 0.875, 0.2419], ["Sb", 0.375, 0.625, 0.2419], ["Sb", 0.625, 0.375, 0.2419], ["Sb", 0.875, 0.125, 0.2419], ["Sb", 0.625, 0.875, 0.2419], ["Sb", 0.875, 0.625, 0.2419], ["In", 0.0, 0.25, 0.1935], ["In", 0.25, 0.0, 0.1935], ["In", 0.0, 0.75, 0.1935], ["In", 0.25, 0.5, 0.1935], ["In", 0.5, 0.25, 0.1935], ["In", 0.75, 0.0, 0.1935], ["In", 0.5, 0.75, 0.1935], ["In", 0.75, 0.5, 0.1935], ["Sb", 0.125, 0.125, 0.1451], ["Sb", 0.375, 0.375, 0.1451], ["Sb", 0.125, 0.625, 0.1451], ["Sb", 0.375, 0.875, 0.1451], ["Sb", 0.625, 0.125, 0.1451], ["Sb", 0.875, 0.375, 0.1451], ["Sb", 0.625, 0.625, 0.1451], ["Sb", 0.875, 0.875, 0.1451], ["In", 0.9958, 0.0065, 0.097], ["In", 0.2508, 0.2503, 0.0939], ["In", 0.0028, 0.4993, 0.0969], ["In", 0.2509, 0.7487, 0.0995], ["In", 0.5033, 0.9996, 0.0981], ["In", 0.7427, 0.2546, 0.0965], ["In", 0.5016, 0.4971, 0.0962], ["In", 0.7469, 0.7546, 0.0957], ["Sb", 0.1396, 0.3955, 0.0464], ["Sb", 0.3745, 0.108, 0.0471], ["Sb", 0.1122, 0.8611, 0.0529], ["Sb", 0.371, 0.6245, 0.0506], ["Sb", 0.6163, 0.367, 0.0433], ["Sb", 0.8778, 0.1386, 0.0506], ["Sb", 0.649, 0.906, 0.048], ["Sb", 0.8673, 0.6154, 0.0495], ["In", 0.0039, 0.271, 0.0059], ["In", 0.2611, 0.9495, 0.0075], ["In", 0.9945, 0.7361, 0.0028], ["In", 0.2386, 0.5348, 0.9907], ["In", 0.5249, 0.2017, 0.9999], ["In", 0.7949, 0.0112, 0.9926], ["In", 0.531, 0.7452, 0.023], ["In", 0.7755, 0.4633, 0.001], ["O", 0.9009, 0.887, 0.9833], ["O", 0.4533, 0.23, 0.9451], ["Al", 0.875, 0.3927, 0.6919], ["O", 0.2992, 0.85, 0.9538], ["O", 0.7672, 0.0251, 0.8547], ["Al", 0.1594, 0.5557, 0.7629], ["Al", 0.6536, 0.113, 0.8458], ["O", 0.7815, 0.2713, 0.754], ["Si", 0.4592, 0.4145, 0.6314], ["O", 0.2573, 0.2513, 0.8105], ["Al", 0.7243, 0.8944, 0.8691], ["O", 0.998, 0.9594, 0.9108], ["O", 0.8506, 0.364, 0.5024], ["O", 0.147, 0.6168, 0.8093], ["O", 0.5697, 0.6537, 0.5072], ["Al", 0.6286, 0.7347, 0.8068], ["Al", 0.2181, 0.1267, 0.7972], ["O", 0.3541, 0.3424, 0.5272], ["O", 0.7071, 0.6176, 0.8126], ["O", 0.4033, 0.1333, 0.6052], ["O", 0.9571, 0.5335, 0.9294], ["Al", 0.3041, 0.3685, 0.7805], ["O", 0.358, 0.9204, 0.5943], ["O", 0.4393, 0.0979, 0.7596], ["O", 0.4679, 0.991, 0.5314], ["O", 0.9866, 0.2975, 0.8172], ["O", 0.2801, 0.1669, 0.5367], ["O", 0.8062, 0.0778, 0.9347], ["O", 0.1734, 0.0724, 0.5873], ["O", 0.9533, 0.3554, 0.7316], ["O", 0.2408, 0.4795, 0.578], ["Al", 0.1189, 0.6274, 0.9236], ["O", 0.8224, 0.1331, 0.6248], ["O", 0.9793, 0.1728, 0.5787], ["O", 0.5142, 0.767, 0.6441], ["Al", 0.4194, 0.5063, 0.8509], ["Al", 0.4229, 0.021, 0.8046], ["O", 0.2306, 0.7043, 0.9065], ["O", 0.652, 0.1267, 0.9803], ["Al", 0.7473, 0.0311, 0.5985], ["Al", 0.7518, 0.3388, 0.8782], ["Al", 0.0397, 0.1195, 0.7025], ["Al", 0.8744, 0.0236, 0.8949], ["O", 0.2589, 0.3342, 0.9009], ["O", 0.8506, 0.5643, 0.6112], ["Al", 0.7962, 0.6157, 0.6575], ["O", 0.3692, 0.7748, 0.5121], ["O", 0.4009, 0.472, 0.7519], ["O", 0.9351, 0.7131, 0.8115], ["Al", 0.0913, 0.3394, 0.7387], ["Si", 0.1683, 0.1468, 0.9541], ["O", 0.0954, 0.8719, 0.8091], ["O", 0.5067, 0.1809, 0.546], ["Al", 0.692, 0.2915, 0.7919], ["O", 0.1803, 0.5051, 0.9276], ["Al", 0.3923, 0.2367, 0.5612], ["O", 0.3544, 0.6894, 0.5852], ["O", 0.048, 0.5839, 0.7388], ["O", 0.3246, 0.7824, 0.6553], ["Al", 0.0851, 0.0439, 0.8822], ["O", 0.9348, 0.7247, 0.9401], ["O", 0.3521, 0.4063, 0.8271], ["O", 0.8361, 0.3185, 0.5843], ["Al", 0.5816, 0.0992, 0.7691], ["O", 0.708, 0.4586, 0.8654], ["O", 0.7455, 0.5197, 0.5455], ["O", 0.5676, 0.5362, 0.9582], ["Al", 0.3972, 0.7217, 0.8203], ["O", 0.7501, 0.7443, 0.6401], ["O", 0.2906, 0.0138, 0.8123], ["Al", 0.1905, 0.7665, 0.647], ["Al", 0.0148, 0.6824, 0.7099], ["Si", 0.3311, 0.74, 0.9317], ["Al", 0.4529, 0.6873, 0.5448], ["O", 0.9363, 0.6303, 0.6713], ["O", 0.6222, 0.6906, 0.91], ["O", 0.4214, 0.5471, 0.5336], ["Al", 0.6176, 0.6934, 0.6306], ["Al", 0.4676, 0.1389, 0.9034], ["O", 0.951, 0.5636, 0.5303], ["Al", 0.8026, 0.167, 0.6738], ["Si", 0.5342, 0.8772, 0.7501], ["O", 0.095, 0.4074, 0.8666], ["Al", 0.9423, 0.3994, 0.9317], ["Al", 0.865, 0.8174, 0.5568], ["Al", 0.8135, 0.6897, 0.8336], ["O", 0.6046, 0.8984, 0.8866], ["Al", 0.4395, 0.5185, 0.9444], ["Si", 0.3956, 0.0873, 0.6516], ["O", 0.7135, 0.9704, 0.6502], ["O", 0.1114, 0.0994, 0.8268], ["O", 0.8901, 0.8731, 0.5105], ["O", 0.6772, 0.2985, 0.5331], ["O", 0.6203, 0.7946, 0.7617], ["Al", 0.6772, 0.2698, 0.7174], ["Al", 0.4113, 0.7982, 0.61], ["Al", 0.6461, 0.169, 0.5425], ["O", 0.8168, 0.9094, 0.5912], ["O", 0.7815, 0.2989, 0.6795], ["O", 0.5919, 0.6431, 0.585], ["O", 0.4132, 0.3833, 0.673], ["Al", 0.6155, 0.0232, 0.6817], ["O", 0.8814, 0.9213, 0.7959], ["O", 0.1955, 0.9525, 0.8801], ["Al", 0.37, 0.4463, 0.5613], ["O", 0.5988, 0.3833, 0.7096], ["O", 0.4204, 0.3419, 0.5938], ["O", 0.9738, 0.4105, 0.6548], ["O", 0.1544, 0.3557, 0.6949], ["Al", 0.6535, 0.466, 0.6721], ["Al", 0.4929, 0.0626, 0.5743], ["Si", 0.0106, 0.876, 0.6972], ["O", 0.9772, 0.8035, 0.7369], ["Al", 0.3841, 0.8888, 0.5416], ["O", 0.2809, 0.7905, 0.8314], ["O", 0.9577, 0.5014, 0.8254], ["O", 0.1188, 0.6525, 0.975], ["O", 0.3398, 0.6147, 0.8456], ["Si", 0.3608, 0.1684, 0.7337], ["Al", 0.8014, 0.8676, 0.6426], ["Al", 0.2104, 0.9064, 0.8301], ["O", 0.905, 0.1327, 0.7895], ["O", 0.675, 0.4212, 0.7916], ["O", 0.5228, 0.744, 0.838], ["Al", 0.0218, 0.6173, 0.8296], ["O", 0.0567, 0.9873, 0.7046], ["O", 0.8883, 0.3693, 0.9772], ["O", 0.5929, 0.9867, 0.7331], ["O", 0.3802, 0.2894, 0.7464], ["O", 0.1768, 0.4168, 0.7689], ["Al", 0.8208, 0.033, 0.8022], ["O", 0.7872, 0.1273, 0.5562], ["O", 0.9488, 0.7194, 0.5731], ["Si", 0.1284, 0.4249, 0.5753], ["O", 0.3613, 0.4277, 0.971], ["O", 0.7888, 0.4917, 0.6843], ["Al", 0.6975, 0.1616, 0.9333], ["Al", 0.8508, 0.6051, 0.5608], ["O", 0.4203, 0.7764, 0.9036], ["Al", 0.9784, 0.836, 0.7903], ["Al", 0.7738, 0.3843, 0.5452], ["O", 0.7333, 0.2856, 0.9233], ["Al", 0.3196, 0.2947, 0.8544], ["O", 0.3652, 0.637, 0.9565], ["O", 0.4281, 0.4689, 0.8987], ["Al", 0.0917, 0.174, 0.6036], ["O", 0.4246, 0.6726, 0.7745], ["O", 0.6487, 0.6991, 0.9888], ["O", 0.0553, 0.5204, 0.5928], ["O", 0.1398, 0.1461, 0.9079], ["O", 0.9124, 0.8777, 0.669], ["Si", 0.6543, 0.5027, 0.826], ["O", 0.2625, 0.9576, 0.5296], ["O", 0.0913, 0.7804, 0.6844], ["O", 0.5365, 0.5296, 0.8296], ["O", 0.5817, 0.4222, 0.6319], ["O", 0.2243, 0.032, 0.9577], ["Si", 0.8613, 0.1989, 0.5837], ["Al", 0.9244, 0.8612, 0.9336], ["Al", 0.9699, 0.5353, 0.6339], ["Al", 0.2875, 0.5921, 0.6086], ["O", 0.7316, 0.7966, 0.8334], ["O", 0.2485, 0.2339, 0.9678], ["O", 0.0722, 0.144, 0.9835], ["O", 0.2883, 0.0306, 0.6554], ["O", 0.8265, 0.8883, 0.901], ["Al", 0.3421, 0.3091, 0.9457], ["O", 0.6254, 0.0653, 0.582], ["O", 0.2488, 0.133, 0.746], ["Al", 0.5446, 0.783, 0.8879], ["O", 0.9041, 0.1441, 0.7056], ["O", 0.0809, 0.6506, 0.8746], ["Si", 0.1507, 0.3944, 0.9089], ["Al", 0.4303, 0.7491, 0.6848], ["O", 0.0978, 0.389, 0.5325], ["O", 0.6538, 0.1224, 0.4933], ["O", 0.3993, 0.5146, 0.6141], ["O", 0.4012, 0.0259, 0.9096], ["Al", 0.9951, 0.165, 0.8253], ["Si", 0.8732, 0.6226, 0.9231], ["O", 0.4679, 0.904, 0.7891], ["O", 0.0579, 0.204, 0.7443], ["O", 0.7104, 0.2456, 0.8407], ["O", 0.7722, 0.7146, 0.5418], ["Si", 0.9825, 0.395, 0.846], ["Si", 0.2062, 0.0631, 0.5381], ["Al", 0.2406, 0.9652, 0.6149], ["O", 0.703, 0.0841, 0.791], ["Si", 0.6452, 0.6295, 0.9495], ["O", 0.4881, 0.81, 0.5654], ["Al", 0.9112, 0.2274, 0.7507], ["O", 0.0644, 0.3455, 0.9375], ["O", 0.8454, 0.6447, 0.8788], ["O", 0.26, 0.6069, 0.738], ["Si", 0.3809, 0.5955, 0.7417], ["O", 0.8967, 0.3673, 0.882], ["Al", 0.2895, 0.9648, 0.9188], ["O", 0.1054, 0.0816, 0.5123], ["O", 0.1829, 0.6385, 0.6335], ["O", 0.6559, 0.5987, 0.6637], ["O", 0.6764, 0.1438, 0.6918], ["O", 0.9562, 0.106, 0.8687], ["O", 0.536, 0.0809, 0.8212], ["Al", 0.6602, 0.6277, 0.543], ["Al", 0.0465, 0.6362, 0.5552], ["O", 0.6055, 0.1285, 0.8957], ["Al", 0.0831, 0.3264, 0.656], ["O", 0.5967, 0.2329, 0.7597], ["O", 0.4358, 0.6234, 0.7005], ["Al", 0.2163, 0.6744, 0.8517], ["O", 0.1553, 0.869, 0.6184], ["O", 0.1256, 0.3211, 0.6052], ["O", 0.5033, 0.0266, 0.6546], ["O", 0.4608, 0.8468, 0.7153], ["O", 0.7689, 0.5839, 0.9479], ["Al", 0.4608, 0.3818, 0.72], ["O", 0.0693, 0.1863, 0.6557], ["O", 0.153, 0.6627, 0.5302], ["O", 0.3962, 0.1695, 0.6879], ["O", 0.4102, 0.2123, 0.8679]]}, "definitions": "The barrier for holes is the channel's valence edge less the insulator's, and that for electrons is the insulator's conduction edge less the channel's. By our own rule, the glass's valence edge passes over one filled level for every 20 anions, which in oxides usually puts it 0.2 to 0.7 eV under the highest, and with nitrogen can put it further. Its conduction edge passes over up to as many empty levels that are spread over fewer than ten atoms.", "notes_on_the_results": {"caveats": ["The channel has next to no gap in this calculation, and any that the real one has would lower the barrier for electrons."]}, "run_times": ["r²SCAN and HSE06 on the channel's crystal in our DFT code (8 atoms): 59 s on 16 vCPUs (AMD EPYC).", "melt, quench and vibrations of the glass with PET-MAD, 6 runs (117 atoms): 1,820 to 1,961 s each on 4 vCPUs (AMD EPYC).", "r²SCAN relaxation of the glass in our DFT code, 6 runs (117 atoms): 81 to 266 s each on 16 vCPUs (AMD EPYC).", "levels of the glass in our DFT code, once with HSE06 and twice with dielectric-dependent PBE0, 6 runs (117 atoms): 115 to 319 s each on 16 vCPUs (AMD EPYC).", "melt and quench of the insulator on the channel with PET-MAD, 10 runs (308 atoms): 777 to 3,212 s each on 16 vCPUs (AMD EPYC, Intel Xeon).", "r²SCAN relaxation of the stack in our DFT code, 10 runs (308 atoms): 251 to 1,322 s each on 16 vCPUs (AMD EPYC, Intel Xeon)."]}